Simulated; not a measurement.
{"formula": "CuPdF4", "space_group": "P2_1/c", "property": "magnetic ordering temperature, exchange couplings and magnons", "method": {"name": "r²SCAN+U (U = 3 eV on Cu) fit to collinear orders' energies, with a classical Monte Carlo", "program": "The DFT code and UppASD 6.0.2", "known_error": "Our tests had too few crystals with such spins to give its error."}, "notes": ["These values belong to the calculated collinear order, which may well not be the real one, and another order would have others.", "The couplings are from the energies of collinear orders, with the relaxed crystal held. 21 runs were made, in cells of up to 24 atoms. The k-meshes have 60 to 120 points.", "The Curie–Weiss temperature is much rougher than an ordering temperature, and can have the wrong sign where couplings compete.", "With the same couplings, quantum spins S would have mean-field and Curie–Weiss temperatures (S + 1)/S times as large as these classical ones.", "With a U the couplings and magnons may still be too strong. Classical spins order too low, which can hide that in the temperature.", "The remaining notes are on the crystal's structure and ground state.", "In our tests on five chlorides and bromides, the gap in r²SCAN with a U was up to 1.5 eV too narrow. We have tested no fluoride, whose gap may be several eV too narrow.", "r²SCAN+U can choose the wrong magnetic order, or give one to a crystal that really has none.", "Where Cu is beyond divalent, the gap and the moments can be false: r²SCAN with a U gave both to LaCuO₃, whose films are paramagnetic metals (Wang et al., arXiv:2504.07369, 2025)."], "caution": "The crystal's structure or ground state is in some doubt; see the notes after the results.", "values": {"curie_temperature_K": null}, "structure": {"cell": {"a": 5.32, "b": 4.408, "c": 6.897, "beta": 105.41}, "sites": [["Cu", "2a", 0, 0, 0], ["Pd", "2d", 0.5, 0, 0.5], ["F", "4e", 0.1465, 0.1791, 0.3741], ["F", "4e", 0.3356, 0.6604, 0.606]], "relaxed_in": "r²SCAN+U (U = 3 eV on Cu)", "starting_structure": "a calculated one from the Open Quantum Materials Database"}, "ground_state": {"method": "r²SCAN+U", "program": "dft", "energy_above_hull_meV_per_atom": 67, "magnetic_order": "ferromagnetic", "kind_of_order_is_decided_in_this_method": false}, "notes_on_the_results": {"notes": ["Without a U, this fit gave KCuF₃ five times its measured temperature, so with spins on Cu none of the figures below is given as a value.", "They are fitted to E = −Σ J e·e over pairs of unit vectors, so a positive J favours parallel spins. There are 8 couplings, out to 8.2 Å, which take in those of longer bonds. The fit has no separate term for 3 bonds within that reach. The fit misses the energies by 0.00 meV per spin, where those energies span 4.8 meV per spin. The spins are Cu 1.0 μB, by the orders' net moments.", "The chief couplings in meV, each with the first atom's number of such neighbours: Cu–Cu +0.27 (4 at 4.09 Å), −0.12 (2 at 4.41 Å), +0.01 (2 at 5.32 Å), +0.03 (4 at 5.94 Å), +1.87 (2 at 6.90 Å), 0.00 (2 at 6.90 Å), −0.03 (2 at 7.51 Å), −0.03 (2 at 8.19 Å).", "All of one atom's couplings add up to: Cu +4.63 meV.", "In the model this order is stable against every small turn, so no spiral, canting or other order lies lower.", "In a classical Monte Carlo (UppASD) it orders at 10 K, against 18 K in mean field. The Curie–Weiss temperature is +18 K.", "Magnons, by UppASD's linear spin-wave theory without anisotropy: their band is 19 meV wide, and the stiffness D of ħω = Dq² is 40 meV Å², the geometric mean of three principal values that run from 8.2 to 110. That is an exchange stiffness A of 0.21 pJ/m.", "The remaining notes are on the crystal's structure and ground state.", "The magnetic order is undecided, since the lowest states are too close to rank with confidence.", "The gap depends on the order: in r²SCAN+U and on the same k-points, another state, with opposed spins and no net moment, has a gap that is 0.22 eV wider."]}, "run_times": {"this_property": ["r²SCAN+U single point, 20 runs (spin-polarised): from 17 s (24 atoms, 60 k-points) to 49 s (24 atoms, 75 k-points) on 16 vCPUs (AMD EPYC), summing to 8.8 min.", "r²SCAN+U single point (12 atoms, 120 k-points, spin-polarised): 16 s on 4 vCPUs (AMD EPYC).", "UppASD, classical Heisenberg Monte Carlo temperature scan with the model's ground state and spin waves (2 spins and 20 couplings per cell, supercells of some thousands of spins): 21 s on 16 vCPUs (AMD EPYC).", "Together these used 2.5 vCPU-hours."]}}